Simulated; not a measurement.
{"formula": "Ho5Co2Bi", "space_group": "I4/mcm", "property": "Bader charges", "method": {"name": "r²SCAN, with Bader's analysis of the density", "program": "our DFT code", "known_error": "In our tests on ten compounds of lanthanides with 4f in the core, our DFT code's charge on the lanthanide was 0.03 to 0.08 e higher than VASP's, and no other element's differed by more."}, "notes": ["A Bader charge is not an oxidation state: in a salt it's usually smaller, and in an alloy it also counts how the atoms share the space.", "Our own script averages the atoms' charges, and gives any maximum of the density on a bond between two like atoms of a non-metal or metalloid to those atoms.", "Electrons between the atoms, as in an electride, count as an atom's unless the density has a maximum there.", "The values leave out spin–orbit coupling.", "The remaining notes are on the crystal's structure and ground state.", "Ho is calculated as trivalent, with its 4f electrons held in the core, so their moment and levels are left out. Its PAW file is pslibrary's, regenerated with an added f projector that was set by agreement with VASP.", "r²SCAN puts the magnetic metals Cr, Fe and Co too low in energy beside many of their compounds, so one that has been made can seem unstable, most of all where that element is among its competing phases.", "The ground state's values with spin–orbit coupling are our DFT code's without it, plus the changes that VASP finds in r²SCAN, since our DFT code can't add it with our PAW files that hold 4f electrons in the core.", "r²SCAN can give a metal moments that are too large, or that the real one lacks, and can choose the wrong order."], "caution": "The crystal's structure or ground state is in some doubt; see the notes after the results.", "values": {"mean_charges_e": {"Ho": 1.15, "Co": -1.93, "Bi": -1.89}, "mean_basin_volumes_Å3": {"Ho": 20.3, "Co": 25.9, "Bi": 41.0}}, "structure": {"cell": {"a": 7.655, "c": 13.257}, "sites": [["Ho", "4c", 0, 0, 0], ["Ho", "16l", 0.1547, 0.6547, 0.1317], ["Co", "8h", 0.3632, 0.8632, 0], ["Bi", "4a", 0, 0, 0.25]], "relaxed_in": "r²SCAN", "starting_structure": "a calculated one from the Materials Project"}, "ground_state": {"method": "r²SCAN", "program": "our DFT code", "energy_above_hull_meV_per_atom": 51, "magnetic_order_without_4f_moments": "antiferromagnetic"}, "notes_on_the_results": {"notes": ["The remaining notes are on the crystal's structure and ground state.", "In its magnetic order, a distortion shifts atoms by up to 0.01 Å, which is averaged out in the structure that is given."]}, "run_times": {"this_property": ["Our DFT code, r²SCAN single point with Bader charges (32 atoms, 128 k-points, spin-polarised): 3.4 min on 16 vCPUs (AMD EPYC)."]}}